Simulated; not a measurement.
{"formula": "Tl2CaIrO6", "space_group": "P2_1/c", "property": "Mössbauer parameters", "of": {"nucleus": "193Ir"}, "method": {"name": "r²SCAN", "program": "dft", "known_error": "These runs use the DFT code's usual PAW data, as the ground state did."}, "notes": ["The hyperfine field rests on the calculated magnetic order, leaves out its orbital and dipolar parts, which can be as large, and isn't given as a value. It has hardly been tested at this nucleus, and may be several times off.", "Spin–orbit coupling is left out, which can move the gradients at and beside Tl and Ir. In our tests it moved some heavy elements' by next to nothing, and Bi's in Bi₂Se₃ by over half.", "The gradients are those of the magnetic state, whose order, uneven filling of the orbitals or slight distortion can give a site a gradient or an asymmetry that the structure's symmetry forbids.", "The gradient at Ir depends on how its open d shell is filled, which spin–orbit coupling, left out here, can change. In our tests on four salts of Fe with nearly degenerate d orbitals, the splittings were mostly 1.6 to 3 times too large.", "The remaining notes are on the crystal's structure and ground state.", "Without a U, r²SCAN can turn an insulating oxide or halide with moments into a metal.", "The magnetic orders were compared without spin–orbit coupling, which is strong on Ir, and can change which is lowest.", "r²SCAN can give a metal moments that are too large, or that the real one lacks, and can choose the wrong order."], "structure": {"cell": {"a": 5.641, "b": 5.746, "c": 9.822, "beta": 124.25}, "sites": [["Tl", "4e", 0.2202, 0.0457, 0.7395], ["Ca", "2a", 0, 0, 0], ["Ir", "2d", 0.5, 0, 0.5], ["O", "4e", 0.1642, 0.1861, 0.4416], ["O", "4e", 0.2467, 0.7304, 0.4215], ["O", "4e", 0.4024, 0.0667, 0.2781]], "relaxed_in": "r²SCAN", "starting_structure": "a calculated one from the Alexandria database"}, "values": {"sites": {"Ir": {"isomer_shift_mm_per_s": -0.13, "quadrupole_splitting_mm_per_s": -3.3, "Vzz_1e21_V_per_m2": -21.1, "asymmetry": 0.3, "Vzz_axis": "towards a neighbouring O", "contact_hyperfine_field_T": null}}}, "ground_state": {"method": "r²SCAN", "program": "dft", "energy_above_hull_meV_per_atom": 32, "magnetic_order": "ferromagnetic"}, "notes_on_the_results": {"notes": ["The parameters are for atoms at rest. Velocities are for the γ ray of 73 keV. The splitting has the sign of eQVzz, for the ground level's tabulated quadrupole moment Q of +751 mb (Stone, IAEA, INDC(NDS)-0833, 2021).", "At Ir the calculation gives a contact hyperfine field of −38.1 T, counted as positive along the crystal's net spin moment.", "By Löwdin's projections in the DFT code, Ir's d orbitals hold 6.79 electrons, and dxy + dx²−y² − (dxz + dyz)/2 − dz² is −0.29, with z along the axis of Vzz. These counts move charge from anions to cations, so they compare only between sites with like neighbours, and to about 0.03 electron. A positive imbalance makes Vzz more positive, but uneven p orbitals, which aren't counted, often outweigh it.", "The isomer shift is against Ir metal, from the density at the nucleus by a straight line that is fitted to the measured shifts of 7 sites. So few sites make the known error itself unsure, and five of them are complex ions, which we calculated in salts of our own choice."]}, "run_times": {"this_property": ["r²SCAN single point with electric field gradients (20 atoms, 756 k-points, spin-polarised): 80 s on 16 vCPUs (Intel Xeon).", "r²SCAN single point with electric field gradients on a coarser k-mesh as a check (20 atoms, 350 k-points, spin-polarised): 42 s on 16 vCPUs (Intel Xeon).", "r²SCAN single point (20 atoms, 480 k-points, spin-polarised): 2.1 min on 16 vCPUs (Intel Xeon).", "Together these used 66 vCPU-minutes."]}}